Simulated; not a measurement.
{"formula": "AuSn4Sb2", "space_group": "C2/m", "property": "optical response and colour of a metal", "method": {"name": "r²SCAN+rVV10", "program": "dft", "known_error": "In our tests on 21 metals, its reflectance near 633 nm missed the measured one by 4 percentage points in the median, but by 19 to 28 in copper, TiN and AuAl₂, and in an earlier test by 38 in VN."}, "notes": ["The spectrum is that of independent particles, without local fields or spin–orbit coupling. The free electrons' damping isn't calculated, but taken as 0.1 eV. The transitions between bands are smeared by 0.1 eV, and their lifetimes, which would smooth peaks and dips, are left out.", "A reflectance is a flat surface's at normal incidence, and the colour is that of its mirror reflection in daylight. They and ε are means over polarisations. The film is free-standing and has that mean ε, and the sunlight is AM1.5G. The sphere is far smaller than the wavelength, and a value for a range is a mean over photon energy.", "The lowest plasmon is taken as the first energy at which ε₁ rises through zero with an ε₂ under 2, or under 5 if that zero is sharp. The strongest peak of energy loss can lie far higher. Over 8 eV ε₁ often grazes zero, so the plasmon can be many eV wide, and another zero could have counted. Its energy hasn't been tested against measurement."], "structure": {"cell": {"a": 12.803, "b": 4.219, "c": 7.89, "beta": 109.79}, "sites": [["Au", "2a", 0, 0, 0], ["Sn", "4i", 0.1255, 0, 0.3468], ["Sn", "4i", 0.3513, 0, 0.0248], ["Sb", "4i", 0.3622, 0, 0.4026]], "relaxed_in": "r²SCAN+rVV10", "starting_structure": "a calculated one from the Alexandria database"}, "values": {"unscreened_plasma_energy_of_free_electrons_eV": 5.01, "least_unscreened_plasma_energy_over_polarisations_eV": 3.34, "polarisation_of_plasmon_and_onset": "in the direction in which the crystal conducts best", "lowest_plasmon_eV": 13.98, "interband_onset_eV": null, "reflectance_percent": {"450 nm": 59, "550 nm": 60, "633 nm": 64, "650 nm": 65}, "permittivity_at_633_nm": {"ε1": -6.8, "ε2": 25}, "interband_ε2": {"0.5 eV": 47, "0.75 eV": 37, "1 eV": 41, "1.25 eV": 35, "1.5 eV": 32, "2 eV": 24, "3 eV": 17, "5 eV": 5.3}, "plasmonic_quality_−ε1/ε2_at_633_nm": 0.28, "colour_CIELAB": {"L*": 82, "a*": 2, "b*": 1, "C*": 2}, "sunlight_absorbed_by_an_opaque_piece_percent": 34, "daylight_through_a_10_nm_film_percent": 19, "width_of_hyperbolic_range_eV": 0.0, "absorption_of_a_small_sphere_in_water_um2_per_um3": {"400 to 700 nm": 13, "700 to 1350 nm": 4.0}, "mean_interband_ε2_from_800_to_2500_nm": 38}, "ground_state": {"method": "r²SCAN+rVV10", "program": "dft", "energy_above_hull_meV_per_atom": 98, "magnetic_order": "none"}, "notes_on_the_results": {"notes": ["The free electrons' plasma energy is 5.01 eV (5.8 along b, 5.5 along a and 3.3 perpendicular to the ab plane). The plasmon is given for light polarised in the direction in which the crystal conducts best. That polarisation's ε₁ first rises through zero at 2.57 eV, but with an ε₂ of 14 that is too damped to count as a plasmon. The lowest zero that is sharp, or has little loss, is the plasmon at 13.98 eV.", "For light polarised in the direction in which the crystal conducts best, the ε₂ of the transitions between bands is already over 1 at 0.3 eV, the lowest energy that is looked at, so no onset is given. A clear window, in which it stays under 1 just above the plasmon, is looked for only where the plasmon lies under 5 eV.", "At 633 nm, by axis, ε is −17 + 21i perpendicular to the bc plane, −4.7 + 13i along b and 1.6 + 39i along c. Depending on the polarisation, the reflectance runs from 55 to 72%, a contrast of 17 points.", "The absorption of a small sphere of it in water has no strong, clear peak between 0.5 and 5 eV, but rises to 91 μm² per μm³ by 5 eV. The sphere's plasmon needs ε₁ near −3.5 and a small ε₂.", "From 0.52 eV to 2.02 eV, ε₁ is negative for one polarisation and positive for another, and that is the widest of several such stretches. But to count as hyperbolic it has to be larger in size than ε₂ in both, and no such range is 0.05 eV wide. Within that stretch it comes nearest at 0.84 eV, where ε is −40 + 35i along b and 32 + 40i nearly perpendicular to the ab plane."]}, "run_times": {"this_property": ["r²SCAN+rVV10 single point with independent-particle optics (7 atoms, 300 k-points, 109 bands, k·p interpolation between the k-points): 50 s on 16 vCPUs (AMD EPYC)."]}}